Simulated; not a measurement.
{"formula": "Li3GaN2", "space_group": "Ia-3", "property": "lattice thermal conductivity", "of": {"temperature_K": 300}, "method": {"name": "the phonons' Boltzmann equation with three-phonon, four-phonon and isotope scattering, and wave-like tunnelling between branches, on forces from r²SCAN", "program": "The DFT code, phono3py 4.13 and FourPhonon 1.3, with our own scripts for the force constants", "known_error": "Our test against measurement left out runs that failed such a check."}, "notes": ["An element's sites are numbered in the order in which the structure lists them.", "Wavevectors q are in the reciprocal axes of the conventional cell.", "The remaining notes are on the crystal's structure and ground state.", "The gap in r²SCAN is typically 20 to 30% too narrow, by our tests."], "caution": "Some of these results are doubtful; see the notes after them.", "values": {"conductivity_W_per_m_K": null}, "structure": {"cell": {"a": 9.559}, "sites": [["Li", "48e", 0.1147, 0.1464, 0.3776], ["Ga", "16c", 0.118, 0.118, 0.118], ["N", "8a", 0, 0, 0], ["N", "24d", 0.2274, 0, 0.25]], "relaxed_in": "r²SCAN", "starting_structure": "a measured one from the Crystallography Open Database"}, "ground_state": {"method": "r²SCAN", "program": "dft", "energy_above_hull_meV_per_atom": 0, "magnetic_order": "none"}, "notes_on_the_results": {"notes": ["The conductivity isn't settled, since the mesh of phonons is too coarse for it.", "The solution itself came to 7.57 W/(m K), as a mean over directions. That and the figures below may be far off, and count as no values. The force constants were fitted to the forces in 30 randomly displaced supercells, with Born charges found by perturbation theory with r²SCAN.", "The heat capacity is 3.22 MJ/(m³ K). In displacements as large as classical thermal motion's, the cubic forces are 18% of the harmonic ones. The strongest bonds set that figure, which says little of a loosely held atom. Over all the modes, most of which carry little heat, the phonons' widths are on average 2.0% of their frequencies. Four-phonon collisions make 2% of the scattering of those that carry the heat.", "Half of the heat is carried by phonons below 77 cm⁻¹, and nine tenths below 140, in a spectrum that reaches 763 and whose widest gap runs from 216 to 264. Half is carried by free paths of over 51 nm, in modes that hold 0.42% of the heat capacity. Half is carried by phonons that are faster than 4.7 km/s, and half by those that live longer than 11 ps. These medians follow whichever modes still carry the heat, so more scattering can raise them.", "By frequency, 31% of the heat is carried below 60 cm⁻¹, and from there, in steps of 20 cm⁻¹, the shares are 20, 19, 13, 8, 5 and 1%, with 5% above 180. By branch, counted from the lowest at each wavevector, the first 6 carry 24, 38, 26, 3, 1 and 1%, and the other 138 together 7%.", "These are the 8 modes with the largest shares of the heat on this mesh of 125 wavevectors, each with its number of equivalent wavevectors, its frequency, speed and lifetime, and their joint share: branch 2 at q = (1/5, 1/5, 0), ×12, 56 cm⁻¹, 5.5 km/s, 27 ps, 19.9%; branch 3 at q = (1/5, 1/5, 0), ×12, 77 cm⁻¹, 7.4 km/s, 12 ps, 15.5%; branch 1 at q = (1/5, 1/5, 0), ×12, 47 cm⁻¹, 4.6 km/s, 21 ps, 10.8%; branch 2 at q = (2/5, 1/5, 1/5), ×24, 89 cm⁻¹, 4.8 km/s, 10 ps, 8.5%; branch 1 at q = (2/5, 1/5, 1/5), ×24, 83 cm⁻¹, 4.4 km/s, 9.5 ps, 6.7%; branch 3 at q = (2/5, 1/5, 1/5), ×24, 125 cm⁻¹, 5.2 km/s, 4.9 ps, 4.6%; branch 2 at q = (2/5, 2/5, 0), ×12, 106 cm⁻¹, 4.5 km/s, 11 ps, 3.8%; branch 3 at q = (2/5, 0, 0), ×6, 112 cm⁻¹, 6.6 km/s, 7.8 ps, 3.4%. The modes nearest Γ also stand for the longer waves that the mesh misses, so their shares, and those of the lowest frequencies, depend on the mesh.", "It would be 2% higher without four-phonon scattering, 1% higher with one isotope of each element, and 1% higher by relaxation times. Tunnelling between modes gives 11% of it, or 0.87 W/(m K), which is left out of the shares of the heat above. Our own correction for the longest sound waves, which phono3py's mesh samples poorly, gives 21% of the conductivity. In grains of 100 nm, whose walls scatter every phonon, it is 4.75 W/(m K), or 63% as much. That includes 0.85 W/(m K) of tunnelling, which was calculated again with the walls' scattering added to the modes' widths. Of the heat in those grains, tunnelling aside, half is carried below 88 cm⁻¹ and nine tenths below 154, and the lowest three branches carry 81%. Tunnelling isn't calculated again for the mean values without four-phonon scattering and with one isotope of each element, but is held at 0.87 W/(m K).", "By the fitted force constants, the lowest optical mode at Γ is 149 cm⁻¹, with 74% of its kinetic energy on Ga and 19% on Li; and the lowest mode of the waves that double the cell, at N, is 109 cm⁻¹, moving the atoms mostly across the wavevector, with 68% of its kinetic energy on Ga, 16% on N (12% on N2) and 16% on Li. A mode can be low because its atoms are heavy, so these shares needn't show which atom is held most loosely.", "A separate calculation of its harmonic spectrum, by frozen waves, found no imaginary mode at its own wavevectors."]}, "run_times": {"this_property": ["Drawing of randomly displaced supercells: 5 s on 4 vCPUs (AMD EPYC).", "r²SCAN single point, 34 runs: from 8 s (144 atoms, 4 k-points) to 53 s (240 atoms, 2×2×2 k-mesh) on 16 vCPUs, summing to 9.9 min.", "r²SCAN DFPT permittivity and Born charges with their ground state (48 atoms, 3×3×3 k-mesh, further k-points of its own for the field's response): 24 s on 16 vCPUs (AMD EPYC).", "phono3py and FourPhonon, phonon Boltzmann transport with three-phonon scattering and randomly sampled four-phonon processes, after a fit of force constants to given forces (48 atoms, 125 three-phonon q-points): 4.3 min on 16 vCPUs (Intel Xeon).", "Together these used 3.9 vCPU-hours."]}}